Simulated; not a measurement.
{"series": "A molecule breaks one of a surface atom's bonds (the etchant: H₂O; the proton's relay: H₂O; the surface: α-quartz SiO₂(10-10) with 7.6 vicinal silanols per nm²; the site: 1; the atom's end groups at first: (OH); the kind of bond: one to the solid; the earlier steps' gas: H₂O)", "what_changes": "the number of earlier steps on that atom", "about": "These values are gathered from the members' own records, and the series may have further members that aren't given here. A pair of members is compared in the methods that have both. The methods disagree on it if two put it in opposite orders, each by more than any stated margin, and it's otherwise too close to tell if one is within that margin. Signs are counted likewise. A percentage is null where the mean size is within the margin. Agreement between methods doesn't show that they're right.", "quantities": [{"quantity": "the barrier from the lowest earlier minimum on the surface to the saddle, in eV", "methods_and_checks": ["Plane-wave PAW DFT on slabs in VASP 6.6.1, with no zero-point terms. A learned potential proposed the structures, r²SCAN+rVV10 converged them, and any other method is a single point on those. Where 17 saddles from the same search were set against experiments, mostly for small molecules on silicon and metals, r²SCAN+rVV10's energy from the gas was off by 0.38 eV on average (70% of their mean size), and too low in 16. Against seven measured activation energies of eliminations from silanes, halodisilanes and germanes in the gas, r²SCAN+rVV10 with zero-point terms was off by 0.18 eV on average (8%), and missed our mark on the changes between like reactions (0.28 eV off, or about 100% of their mean size). On those molecules ωB97M-V (7%) and CCSD(T) (5%) met our marks. The highest step of one atom's removal didn't predict the measured activation energies of eight whole etches of Si and SiO₂, and missed our mark. Three of those, all by halogens or their atoms, had a stage for which no path to a stable product was found, and the other five were off by 0.8 eV on average (about 80%). These checks, and any counts of repeated searches, are from calculations in our DFT code, another code. The quickest 26 of 28 steps that were searched afresh in both codes had the same sort of outcome, though in one a search found only a part of the path. Their r²SCAN+rVV10 barriers and other energies differed by a mean 0.018 eV (under 2%), and by at most 0.05 eV but for two reaction energies (0.13 and 0.28 eV), whose searches probably found different products. The other 2 weren't compared. RPBE has no dispersion term, so can put a state that dispersion binds, as it does a large adsorbed molecule, far too high. The methods' agreement is therefore also counted without it. A value “on a cluster” is a hybrid's on the slab, corrected to the named method on a cluster that is cut from it, and so isn't independent of that hybrid's."], "members": [{"member": "0, (*O)₃Si(OH), bond to *O (a back bond)", "note": "Its own record lists a doubt.", "r²SCAN+rVV10": 2.34, "CCSD(T) on a cluster": 2.55, "HSE06-D3(BJ)": 2.51, "rev-vdW-DF2": 2.4, "RPBE": 3.01, "ωB97M-V on a cluster": 2.44}, {"member": "1, (*O)₂Si(OH)₂, bond to *O (a back bond)", "note": "Its own record lists a doubt.", "r²SCAN+rVV10": 1.6, "CCSD(T) on a cluster": 1.94, "HSE06-D3(BJ)": 1.83, "rev-vdW-DF2": 1.57, "RPBE": 1.88, "ωB97M-V on a cluster": 1.85}, {"member": "2, (*O)Si(OH)₃, bond to *O (a back bond)", "note": "Its own record lists a doubt.", "r²SCAN+rVV10": 1.51, "CCSD(T) on a cluster": 1.76, "HSE06-D3(BJ)": 1.64, "rev-vdW-DF2": 1.41, "RPBE": 1.57, "ωB97M-V on a cluster": 1.63}], "agreement": {"margin": 0.03, "all methods but CCSD(T) on a cluster and RPBE and ωB97M-V on a cluster": {"on_each_member's_sign": {"agree": 3, "disagree": 0}, "on_each_pair's_order": {"agree": 3, "disagree": 0}}, "all methods": {"on_each_member's_sign": {"agree": 3, "disagree": 0}, "on_each_pair's_order": {"agree": 3, "disagree": 0}}, "HSE06-D3(BJ) against r²SCAN+rVV10": {"on_each_member's_sign": {"agree": 3, "disagree": 0}, "on_each_pair's_order": {"agree": 3, "disagree": 0}, "mean_difference": 0.177, "mean_absolute_difference_as_percent_of_the_mean_size": 9.7, "mean_absolute_difference_in_changes_between_members_as_percent_of_their_mean_size": 12.0}, "rev-vdW-DF2 against r²SCAN+rVV10": {"on_each_member's_sign": {"agree": 3, "disagree": 0}, "on_each_pair's_order": {"agree": 3, "disagree": 0}, "mean_difference": -0.0233, "mean_absolute_difference_as_percent_of_the_mean_size": 3.5, "mean_absolute_difference_in_changes_between_members_as_percent_of_their_mean_size": 19.3}, "CCSD(T) on a cluster against r²SCAN+rVV10": {"on_each_member's_sign": {"agree": 3, "disagree": 0}, "on_each_pair's_order": {"agree": 3, "disagree": 0}, "mean_difference": 0.267, "mean_absolute_difference_as_percent_of_the_mean_size": 14.7, "mean_absolute_difference_in_changes_between_members_as_percent_of_their_mean_size": 15.7}, "RPBE against r²SCAN+rVV10": {"on_each_member's_sign": {"agree": 3, "disagree": 0}, "on_each_pair's_order": {"agree": 3, "disagree": 0}, "mean_difference": 0.337, "mean_absolute_difference_as_percent_of_the_mean_size": 18.5, "mean_absolute_difference_in_changes_between_members_as_percent_of_their_mean_size": 73.5}, "ωB97M-V on a cluster against r²SCAN+rVV10": {"on_each_member's_sign": {"agree": 3, "disagree": 0}, "on_each_pair's_order": {"agree": 3, "disagree": 0}, "mean_difference": 0.157, "mean_absolute_difference_as_percent_of_the_mean_size": 8.6, "mean_absolute_difference_in_changes_between_members_as_percent_of_their_mean_size": 18.1}}}, {"quantity": "the largest rise on the whole way from the reactants to the products, any desorption included, in eV", "methods_and_checks": ["Plane-wave PAW DFT on slabs in VASP 6.6.1, with no zero-point terms. A learned potential proposed the structures, r²SCAN+rVV10 converged them, and any other method is a single point on those. Where 17 saddles from the same search were set against experiments, mostly for small molecules on silicon and metals, r²SCAN+rVV10's energy from the gas was off by 0.38 eV on average (70% of their mean size), and too low in 16. Against seven measured activation energies of eliminations from silanes, halodisilanes and germanes in the gas, r²SCAN+rVV10 with zero-point terms was off by 0.18 eV on average (8%), and missed our mark on the changes between like reactions (0.28 eV off, or about 100% of their mean size). On those molecules ωB97M-V (7%) and CCSD(T) (5%) met our marks. The highest step of one atom's removal didn't predict the measured activation energies of eight whole etches of Si and SiO₂, and missed our mark. Three of those, all by halogens or their atoms, had a stage for which no path to a stable product was found, and the other five were off by 0.8 eV on average (about 80%). These checks, and any counts of repeated searches, are from calculations in our DFT code, another code. The quickest 26 of 28 steps that were searched afresh in both codes had the same sort of outcome, though in one a search found only a part of the path. Their r²SCAN+rVV10 barriers and other energies differed by a mean 0.018 eV (under 2%), and by at most 0.05 eV but for two reaction energies (0.13 and 0.28 eV), whose searches probably found different products. The other 2 weren't compared. RPBE has no dispersion term, so can put a state that dispersion binds, as it does a large adsorbed molecule, far too high. The methods' agreement is therefore also counted without it. A value “on a cluster” is a hybrid's on the slab, corrected to the named method on a cluster that is cut from it, and so isn't independent of that hybrid's."], "members": [{"member": "0, (*O)₃Si(OH), bond to *O (a back bond)", "note": "Its own record lists a doubt. It includes the relay's own desorption. In r²SCAN+rVV10 its surface after the step lies 1.80 eV above the lowest product found, so a better way to the gas may need up to that much less.", "r²SCAN+rVV10": 3.0, "CCSD(T) on a cluster": 3.13, "HSE06-D3(BJ)": 3.1, "rev-vdW-DF2": 2.99, "RPBE": 3.06, "ωB97M-V on a cluster": 3.09}, {"member": "1, (*O)₂Si(OH)₂, bond to *O (a back bond)", "note": "Its own record lists a doubt.", "r²SCAN+rVV10": 1.6, "CCSD(T) on a cluster": 1.94, "HSE06-D3(BJ)": 1.83, "rev-vdW-DF2": 1.57, "RPBE": 1.88, "ωB97M-V on a cluster": 1.85}, {"member": "2, (*O)Si(OH)₃, bond to *O (a back bond)", "note": "Its own record lists a doubt. It includes the relay's own desorption. In r²SCAN+rVV10 its surface after the step lies 0.17 eV above the lowest product found, so a better way to the gas may need up to that much less.", "r²SCAN+rVV10": 2.39, "CCSD(T) on a cluster": 2.25, "HSE06-D3(BJ)": 2.31, "rev-vdW-DF2": 2.2, "RPBE": 1.57, "ωB97M-V on a cluster": 2.27}], "agreement": {"margin": 0.03, "all methods but CCSD(T) on a cluster and RPBE and ωB97M-V on a cluster": {"on_each_member's_sign": {"agree": 3, "disagree": 0}, "on_each_pair's_order": {"agree": 3, "disagree": 0}}, "all methods": {"on_each_member's_sign": {"agree": 3, "disagree": 0}, "on_each_pair's_order": {"agree": 2, "disagree": 1}}, "HSE06-D3(BJ) against r²SCAN+rVV10": {"on_each_member's_sign": {"agree": 3, "disagree": 0}, "on_each_pair's_order": {"agree": 3, "disagree": 0}, "mean_difference": 0.0833, "mean_absolute_difference_as_percent_of_the_mean_size": 5.9, "mean_absolute_difference_in_changes_between_members_as_percent_of_their_mean_size": 22.1}, "rev-vdW-DF2 against r²SCAN+rVV10": {"on_each_member's_sign": {"agree": 3, "disagree": 0}, "on_each_pair's_order": {"agree": 3, "disagree": 0}, "mean_difference": -0.0767, "mean_absolute_difference_as_percent_of_the_mean_size": 3.3, "mean_absolute_difference_in_changes_between_members_as_percent_of_their_mean_size": 12.9}, "CCSD(T) on a cluster against r²SCAN+rVV10": {"on_each_member's_sign": {"agree": 3, "disagree": 0}, "on_each_pair's_order": {"agree": 3, "disagree": 0}, "mean_difference": 0.11, "mean_absolute_difference_as_percent_of_the_mean_size": 8.7, "mean_absolute_difference_in_changes_between_members_as_percent_of_their_mean_size": 34.3}, "RPBE against r²SCAN+rVV10": {"on_each_member's_sign": {"agree": 3, "disagree": 0}, "on_each_pair's_order": {"agree": 2, "disagree": 1}, "mean_difference": -0.16, "mean_absolute_difference_as_percent_of_the_mean_size": 16.6, "mean_absolute_difference_in_changes_between_members_as_percent_of_their_mean_size": 78.6}, "ωB97M-V on a cluster against r²SCAN+rVV10": {"on_each_member's_sign": {"agree": 3, "disagree": 0}, "on_each_pair's_order": {"agree": 3, "disagree": 0}, "mean_difference": 0.0733, "mean_absolute_difference_as_percent_of_the_mean_size": 6.6, "mean_absolute_difference_in_changes_between_members_as_percent_of_their_mean_size": 26.4}}}, {"quantity": "the saddle's energy from the gas, in eV", "methods_and_checks": ["Plane-wave PAW DFT on slabs in VASP 6.6.1, with no zero-point terms. A learned potential proposed the structures, r²SCAN+rVV10 converged them, and any other method is a single point on those. Where 17 saddles from the same search were set against experiments, mostly for small molecules on silicon and metals, r²SCAN+rVV10's energy from the gas was off by 0.38 eV on average (70% of their mean size), and too low in 16. Against seven measured activation energies of eliminations from silanes, halodisilanes and germanes in the gas, r²SCAN+rVV10 with zero-point terms was off by 0.18 eV on average (8%), and missed our mark on the changes between like reactions (0.28 eV off, or about 100% of their mean size). On those molecules ωB97M-V (7%) and CCSD(T) (5%) met our marks. The highest step of one atom's removal didn't predict the measured activation energies of eight whole etches of Si and SiO₂, and missed our mark. Three of those, all by halogens or their atoms, had a stage for which no path to a stable product was found, and the other five were off by 0.8 eV on average (about 80%). These checks, and any counts of repeated searches, are from calculations in our DFT code, another code. The quickest 26 of 28 steps that were searched afresh in both codes had the same sort of outcome, though in one a search found only a part of the path. Their r²SCAN+rVV10 barriers and other energies differed by a mean 0.018 eV (under 2%), and by at most 0.05 eV but for two reaction energies (0.13 and 0.28 eV), whose searches probably found different products. The other 2 weren't compared. RPBE has no dispersion term, so can put a state that dispersion binds, as it does a large adsorbed molecule, far too high. The methods' agreement is therefore also counted without it. A value “on a cluster” is a hybrid's on the slab, corrected to the named method on a cluster that is cut from it, and so isn't independent of that hybrid's."], "members": [{"member": "0, (*O)₃Si(OH), bond to *O (a back bond)", "note": "Its own record lists a doubt.", "r²SCAN+rVV10": 1.01, "CCSD(T) on a cluster": 1.35, "HSE06-D3(BJ)": 1.26, "rev-vdW-DF2": 1.18, "RPBE": 2.53, "ωB97M-V on a cluster": 1.2}, {"member": "1, (*O)₂Si(OH)₂, bond to *O (a back bond)", "note": "Its own record lists a doubt.", "r²SCAN+rVV10": 0.21, "CCSD(T) on a cluster": 0.65, "HSE06-D3(BJ)": 0.5, "rev-vdW-DF2": 0.31, "RPBE": 1.29, "ωB97M-V on a cluster": 0.56}, {"member": "2, (*O)Si(OH)₃, bond to *O (a back bond)", "note": "Its own record lists a doubt.", "r²SCAN+rVV10": 0.09, "CCSD(T) on a cluster": 0.51, "HSE06-D3(BJ)": 0.32, "rev-vdW-DF2": 0.09, "RPBE": 0.96, "ωB97M-V on a cluster": 0.34}], "agreement": {"margin": 0.03, "all methods but CCSD(T) on a cluster and RPBE and ωB97M-V on a cluster": {"on_each_member's_sign": {"agree": 3, "disagree": 0}, "on_each_pair's_order": {"agree": 3, "disagree": 0}}, "all methods": {"on_each_member's_sign": {"agree": 3, "disagree": 0}, "on_each_pair's_order": {"agree": 3, "disagree": 0}}, "HSE06-D3(BJ) against r²SCAN+rVV10": {"on_each_member's_sign": {"agree": 3, "disagree": 0}, "on_each_pair's_order": {"agree": 3, "disagree": 0}, "mean_difference": 0.257, "mean_absolute_difference_as_percent_of_the_mean_size": 58.8, "mean_absolute_difference_in_changes_between_members_as_percent_of_their_mean_size": 6.5}, "rev-vdW-DF2 against r²SCAN+rVV10": {"on_each_member's_sign": {"agree": 3, "disagree": 0}, "on_each_pair's_order": {"agree": 3, "disagree": 0}, "mean_difference": 0.09, "mean_absolute_difference_as_percent_of_the_mean_size": 20.6, "mean_absolute_difference_in_changes_between_members_as_percent_of_their_mean_size": 18.5}, "CCSD(T) on a cluster against r²SCAN+rVV10": {"on_each_member's_sign": {"agree": 3, "disagree": 0}, "on_each_pair's_order": {"agree": 3, "disagree": 0}, "mean_difference": 0.4, "mean_absolute_difference_as_percent_of_the_mean_size": 91.6, "mean_absolute_difference_in_changes_between_members_as_percent_of_their_mean_size": 10.9}, "RPBE against r²SCAN+rVV10": {"on_each_member's_sign": {"agree": 3, "disagree": 0}, "on_each_pair's_order": {"agree": 3, "disagree": 0}, "mean_difference": 1.16, "mean_absolute_difference_as_percent_of_the_mean_size": 264.9, "mean_absolute_difference_in_changes_between_members_as_percent_of_their_mean_size": 70.7}, "ωB97M-V on a cluster against r²SCAN+rVV10": {"on_each_member's_sign": {"agree": 3, "disagree": 0}, "on_each_pair's_order": {"agree": 3, "disagree": 0}, "mean_difference": 0.263, "mean_absolute_difference_as_percent_of_the_mean_size": 60.3, "mean_absolute_difference_in_changes_between_members_as_percent_of_their_mean_size": 17.4}}}, {"quantity": "the adsorption energy, in eV", "methods_and_checks": ["Plane-wave PAW DFT on slabs in VASP 6.6.1, with no zero-point terms. A learned potential proposed the structures, r²SCAN+rVV10 converged them, and any other method is a single point on those. Where 17 saddles from the same search were set against experiments, mostly for small molecules on silicon and metals, r²SCAN+rVV10's energy from the gas was off by 0.38 eV on average (70% of their mean size), and too low in 16. Against seven measured activation energies of eliminations from silanes, halodisilanes and germanes in the gas, r²SCAN+rVV10 with zero-point terms was off by 0.18 eV on average (8%), and missed our mark on the changes between like reactions (0.28 eV off, or about 100% of their mean size). On those molecules ωB97M-V (7%) and CCSD(T) (5%) met our marks. The highest step of one atom's removal didn't predict the measured activation energies of eight whole etches of Si and SiO₂, and missed our mark. Three of those, all by halogens or their atoms, had a stage for which no path to a stable product was found, and the other five were off by 0.8 eV on average (about 80%). These checks, and any counts of repeated searches, are from calculations in our DFT code, another code. The quickest 26 of 28 steps that were searched afresh in both codes had the same sort of outcome, though in one a search found only a part of the path. Their r²SCAN+rVV10 barriers and other energies differed by a mean 0.018 eV (under 2%), and by at most 0.05 eV but for two reaction energies (0.13 and 0.28 eV), whose searches probably found different products. The other 2 weren't compared. RPBE has no dispersion term, so can put a state that dispersion binds, as it does a large adsorbed molecule, far too high. The methods' agreement is therefore also counted without it. A value “on a cluster” is a hybrid's on the slab, corrected to the named method on a cluster that is cut from it, and so isn't independent of that hybrid's."], "members": [{"member": "0, (*O)₃Si(OH), bond to *O (a back bond)", "note": "Its own record lists a doubt.", "r²SCAN+rVV10": -1.33, "CCSD(T) on a cluster": -1.2, "HSE06-D3(BJ)": -1.26, "rev-vdW-DF2": -1.21, "RPBE": -0.48, "ωB97M-V on a cluster": -1.24}, {"member": "1, (*O)₂Si(OH)₂, bond to *O (a back bond)", "note": "Its own record lists a doubt.", "r²SCAN+rVV10": -1.38, "CCSD(T) on a cluster": -1.29, "HSE06-D3(BJ)": -1.32, "rev-vdW-DF2": -1.27, "RPBE": -0.59, "ωB97M-V on a cluster": -1.3}, {"member": "2, (*O)Si(OH)₃, bond to *O (a back bond)", "note": "Its own record lists a doubt.", "r²SCAN+rVV10": -1.42, "CCSD(T) on a cluster": -1.25, "HSE06-D3(BJ)": -1.32, "rev-vdW-DF2": -1.33, "RPBE": -0.61, "ωB97M-V on a cluster": -1.29}], "agreement": {"margin": 0.03, "all methods but CCSD(T) on a cluster and RPBE and ωB97M-V on a cluster": {"on_each_member's_sign": {"agree": 3, "disagree": 0}, "on_each_pair's_order": {"agree": 2, "disagree": 0, "too_close_to_tell": 1}}, "all methods": {"on_each_member's_sign": {"agree": 3, "disagree": 0}, "on_each_pair's_order": {"agree": 2, "disagree": 1}}, "HSE06-D3(BJ) against r²SCAN+rVV10": {"on_each_member's_sign": {"agree": 3, "disagree": 0}, "on_each_pair's_order": {"agree": 2, "disagree": 0, "too_close_to_tell": 1}, "mean_difference": 0.0767, "mean_absolute_difference_as_percent_of_the_mean_size": 5.6, "mean_absolute_difference_in_changes_between_members_as_percent_of_their_mean_size": 44.4}, "rev-vdW-DF2 against r²SCAN+rVV10": {"on_each_member's_sign": {"agree": 3, "disagree": 0}, "on_each_pair's_order": {"agree": 3, "disagree": 0}, "mean_difference": 0.107, "mean_absolute_difference_as_percent_of_the_mean_size": 7.7, "mean_absolute_difference_in_changes_between_members_as_percent_of_their_mean_size": 33.3}, "CCSD(T) on a cluster against r²SCAN+rVV10": {"on_each_member's_sign": {"agree": 3, "disagree": 0}, "on_each_pair's_order": {"agree": 2, "disagree": 1}, "mean_difference": 0.13, "mean_absolute_difference_as_percent_of_the_mean_size": 9.4, "mean_absolute_difference_in_changes_between_members_as_percent_of_their_mean_size": 88.9}, "RPBE against r²SCAN+rVV10": {"on_each_member's_sign": {"agree": 3, "disagree": 0}, "on_each_pair's_order": {"agree": 2, "disagree": 0, "too_close_to_tell": 1}, "mean_difference": 0.817, "mean_absolute_difference_as_percent_of_the_mean_size": 59.3, "mean_absolute_difference_in_changes_between_members_as_percent_of_their_mean_size": 66.7}, "ωB97M-V on a cluster against r²SCAN+rVV10": {"on_each_member's_sign": {"agree": 3, "disagree": 0}, "on_each_pair's_order": {"agree": 2, "disagree": 0, "too_close_to_tell": 1}, "mean_difference": 0.1, "mean_absolute_difference_as_percent_of_the_mean_size": 7.3, "mean_absolute_difference_in_changes_between_members_as_percent_of_their_mean_size": 55.6}}}, {"quantity": "the reaction energy, in eV", "methods_and_checks": ["Plane-wave PAW DFT on slabs in VASP 6.6.1, with no zero-point terms. A learned potential proposed the structures, r²SCAN+rVV10 converged them, and any other method is a single point on those. Where 17 saddles from the same search were set against experiments, mostly for small molecules on silicon and metals, r²SCAN+rVV10's energy from the gas was off by 0.38 eV on average (70% of their mean size), and too low in 16. Against seven measured activation energies of eliminations from silanes, halodisilanes and germanes in the gas, r²SCAN+rVV10 with zero-point terms was off by 0.18 eV on average (8%), and missed our mark on the changes between like reactions (0.28 eV off, or about 100% of their mean size). On those molecules ωB97M-V (7%) and CCSD(T) (5%) met our marks. The highest step of one atom's removal didn't predict the measured activation energies of eight whole etches of Si and SiO₂, and missed our mark. Three of those, all by halogens or their atoms, had a stage for which no path to a stable product was found, and the other five were off by 0.8 eV on average (about 80%). These checks, and any counts of repeated searches, are from calculations in our DFT code, another code. The quickest 26 of 28 steps that were searched afresh in both codes had the same sort of outcome, though in one a search found only a part of the path. Their r²SCAN+rVV10 barriers and other energies differed by a mean 0.018 eV (under 2%), and by at most 0.05 eV but for two reaction energies (0.13 and 0.28 eV), whose searches probably found different products. The other 2 weren't compared. RPBE has no dispersion term, so can put a state that dispersion binds, as it does a large adsorbed molecule, far too high. The methods' agreement is therefore also counted without it. A value “on a cluster” is a hybrid's on the slab, corrected to the named method on a cluster that is cut from it, and so isn't independent of that hybrid's."], "members": [{"member": "0, (*O)₃Si(OH), bond to *O (a back bond)", "note": "Its own record lists a doubt. It's to the lowest product found, which is at another bond or site than the path. The path's own is +1.67 eV in r²SCAN+rVV10.", "r²SCAN+rVV10": -0.13, "HSE06-D3(BJ)": -0.02, "rev-vdW-DF2": -0.05, "RPBE": 0.32}, {"member": "1, (*O)₂Si(OH)₂, bond to *O (a back bond)", "note": "Its own record lists a doubt. It's to the lowest product found, which is at another bond or site than the path. The path's own is +0.18 eV in r²SCAN+rVV10.", "r²SCAN+rVV10": -0.38, "HSE06-D3(BJ)": -0.28, "rev-vdW-DF2": -0.31, "RPBE": 0.09}, {"member": "2, (*O)Si(OH)₃, bond to *O (a back bond)", "note": "Its own record lists a doubt. It's to the lowest product found. The path's own is +0.96 eV in r²SCAN+rVV10.", "r²SCAN+rVV10": 0.79, "HSE06-D3(BJ)": 0.82, "rev-vdW-DF2": 0.71, "RPBE": -0.11}], "agreement": {"margin": 0.03, "all methods but RPBE": {"on_each_member's_sign": {"agree": 2, "disagree": 0, "too_close_to_tell": 1}, "on_each_pair's_order": {"agree": 3, "disagree": 0}}, "all methods": {"on_each_member's_sign": {"agree": 0, "disagree": 3}, "on_each_pair's_order": {"agree": 1, "disagree": 2}}, "HSE06-D3(BJ) against r²SCAN+rVV10": {"on_each_member's_sign": {"agree": 2, "disagree": 0, "too_close_to_tell": 1}, "on_each_pair's_order": {"agree": 3, "disagree": 0}, "mean_difference": 0.08, "mean_absolute_difference_as_percent_of_the_mean_size": 18.5, "mean_absolute_difference_in_changes_between_members_as_percent_of_their_mean_size": 6.8}, "rev-vdW-DF2 against r²SCAN+rVV10": {"on_each_member's_sign": {"agree": 3, "disagree": 0}, "on_each_pair's_order": {"agree": 3, "disagree": 0}, "mean_difference": 0.0233, "mean_absolute_difference_as_percent_of_the_mean_size": 17.7, "mean_absolute_difference_in_changes_between_members_as_percent_of_their_mean_size": 13.7}, "RPBE against r²SCAN+rVV10": {"on_each_member's_sign": {"agree": 0, "disagree": 3}, "on_each_pair's_order": {"agree": 1, "disagree": 2}, "mean_difference": 0.00667, "mean_absolute_difference_as_percent_of_the_mean_size": 140.0, "mean_absolute_difference_in_changes_between_members_as_percent_of_their_mean_size": 117.1}}}]}